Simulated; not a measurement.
{"formula": "BaAg2S2", "space_group": "P-3m1", "property": "Seebeck coefficient against doping and temperature", "of": {"carriers": "electrons"}, "method": {"name": "Boltzmann equation at a constant relaxation time, on HSE06's bands with spin–orbit coupling, as our own script fitted them to its levels and r²SCAN's", "program": "The DFT code and BoltzTraP2 26.3.1"}, "notes": ["BoltzTraP2 interpolated the bands from 122 k-points that symmetry leaves distinct, and misses further points near the edges by about 3 meV.", "Each mass is that of one parabolic band with as many electrons and the same conductivity or Seebeck coefficient.", "The values without an axis are for grains of all orientations side by side.", "While one sign of carrier conducts, the coefficient depends on how the relaxation time changes with energy, and not on its length. The second set of values has scattering in proportion to the density of states, which in doped crystals missed measurements by more, nearly always falling short, and sometimes had the wrong sign.", "The highest power factor is sought among the dopings of 10¹⁷ to 10²¹ per cm³ that give the coefficient the carriers' own sign, and leave the Fermi level within 0.5 eV of the gap.", "Doping only moves the Fermi level in the static crystal's bands, which is crude at 10²¹ per cm³. Phonon drag and polarons are left out, and whether the crystal can be so doped or so heated isn't calculated.", "The remaining notes are on the crystal's structure and ground state.", "A real form can lie above another if it is made at high pressure or temperature. DFT can also misrank two forms, as r²SCAN puts rutile above anatase, and hcp Co above bcc.", "r²SCAN puts Cu's and Ag's filled d levels too high, so such a compound's gap is typically 0.6 to 1.1 eV too narrow, and can close."], "caution": "Some of these results are doubtful; see the notes after them.", "structure": {"cell": {"a": 4.385, "c": 7.241}, "sites": [["Ag", "2d", "1/3", "2/3", 0.3764], ["Ba", "1a", 0, 0, 0], ["S", "2d", "1/3", "2/3", 0.7441]], "relaxed_in": "r²SCAN", "starting_structure": "a measured one from the Crystallography Open Database"}, "values": {"net_doping_per_cm3": [1e+18, 1e+19, 1e+20, 1e+21], "seebeck_coefficient_microvolt_per_K": {"300 K": [-300, -126, -34, null], "600 K": [-391, -202, -67, null], "900 K": [-447, -254, -98, null]}, "seebeck_coefficient_with_scattering_by_density_of_states_microvolt_per_K": {"300 K": [-249, -87, -13, null], "600 K": [-337, -152, -30, null], "900 K": [-388, -198, -49, null]}, "seebeck_coefficient_by_axis_microvolt_per_K": {"a": {"300 K": [-299, -125, -33, null], "600 K": [-390, -202, -66, null], "900 K": [-446, -253, -96, null]}, "c": {"300 K": [-301, -127, -35, null], "600 K": [-393, -205, -69, null], "900 K": [-450, -257, -101, null]}}, "conductivity_over_relaxation_time_1e18_per_ohm_m_s": {"300 K": [0.12, 1.2, 9.6, null], "600 K": [0.12, 1.1, 9.4, null], "900 K": [0.11, 1.1, 9.1, null]}, "conductivity_over_relaxation_time_by_axis_1e18_per_ohm_m_s": {"a": {"300 K": [0.13, 1.2, 9.6, null], "600 K": [0.12, 1.1, 9.4, null], "900 K": [0.11, 1.1, 9.1, null]}, "c": {"300 K": [0.12, 1.1, 9.5, null], "600 K": [0.11, 1.1, 9.3, null], "900 K": [0.1, 1.0, 9.0, null]}}, "fermi_level_above_the_conduction_band_bottom_eV": {"300 K": [-0.02, 0.07, 0.31, null], "600 K": [-0.1, 0.03, 0.3, null], "900 K": [-0.21, -0.02, 0.28, null]}, "conductivity_mass_in_electron_masses": {"300 K": [0.23, 0.24, 0.29, null], "600 K": [0.24, 0.25, 0.3, null], "900 K": [0.26, 0.27, 0.31, null]}, "seebeck_mass_in_electron_masses": {"300 K": [0.22, 0.22, 0.24, null], "600 K": [0.23, 0.23, 0.25, null], "900 K": [0.23, 0.23, 0.25, null]}, "highest_power_factor_over_relaxation_time_1e10_W_per_m_K2_s": {"300 K": 1.9, "600 K": 5.1, "900 K": 9.2}, "doping_at_that_power_factor_per_cm3": {"300 K": 9e+18, "600 K": 3e+19, "900 K": 5e+19}, "seebeck_coefficient_at_that_power_factor_microvolt_per_K": {"300 K": -136, "600 K": -135, "900 K": -137}, "gap_of_these_bands_eV": 1.95}, "ground_state": {"method": "r²SCAN", "program": "dft", "energy_above_hull_meV_per_atom": 26, "magnetic_order": "none"}, "notes_on_the_results": {"notes": ["The bands are r²SCAN's, corrected by a fit to HSE06's own levels at 46 k-points. Near the edges the fit misses a point that is left out of it by about 5 meV, on average.", "The bands have a gap of 1.95 eV, against a gap of 1.37 eV in r²SCAN with spin–orbit coupling.", "Within 0.3 eV of their bottom, the conduction bands have minima at Γ (one valley).", "A null Seebeck coefficient at one doping is where the Fermi level would lie over 0.5 eV beyond the gap, which wasn't calculated.", "The remaining notes are on the crystal's structure and ground state.", "The crystal lies 26 meV per atom above another structure of this formula, one from our own calculations in space group R-3."], "on_the_method": {"known_error": "In our only tests with gaps over 1 eV in r²SCAN, on three oxides and TiCoSb, whose gaps reach 2.2 eV, it fell short of all 14 measured coefficients, typically by a third."}}, "run_times": {"this_property": ["r²SCAN+SOC single point with band energies, 3 runs (5 atoms, 108 k-points): from 16 s (bands at 12 k-points) to 23 s (bands at 44 k-points) on 4 vCPUs (AMD EPYC), summing to 58 s.", "r²SCAN+SOC single point with band energies (5 atoms, 108 k-points, bands at 72 k-points): 11 s on 16 vCPUs (AMD EPYC).", "Gaussian-process model of a hybrid's correction to the bands, 3 runs: 1 s each on 4 vCPUs (Intel Xeon), summing to 3 s.", "HSE06+SOC single point with band energies, 2 runs (5 atoms, 75 k-points, light settings): 60 s (bands at 15 k-points) and 73 s (bands at 19 k-points) on 16 vCPUs (AMD EPYC).", "BoltzTraP2, band interpolation and Boltzmann transport (5 atoms, 6 bands, 122 irreducible k-points): 6 s on 4 vCPUs (Intel Xeon).", "BoltzTraP2, band interpolation and search for valleys (5 atoms, 6 bands, 122 irreducible k-points): 3 s on 4 vCPUs (Intel Xeon).", "Together these used 43 vCPU-minutes."]}}